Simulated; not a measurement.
{"formula": "YSc6Zr2", "space_group": "P-6m2", "property": "magnetic ground state among collinear orders", "method": {"name": "r²SCAN", "program": "dft", "known_error": "On metals with no moment on V to Ni or in an f shell in our tests, it told rightly whether a magnet has a net moment or is an antiferromagnet in 4 of 7, gave moments to 7 of 18 that have no magnetic order, and made weak magnets' moments several times too large. Its competing phases and elements may have used any of our builds. Put on one zero, their energies agreed within 0.13 meV per atom in nine of ten, but about one magnetic run in fifty ended in another state."}, "notes": ["The moments are spins alone, and a site's is that within a sphere whose radius is about 0.4 of its atom's shortest bond.", "A label such as Sc1 counts that element's sites, in the structure's order.", "r²SCAN can give a metal moments that are too large, or that the real one lacks, and can choose the wrong order."], "caution": "Some of these results are doubtful; see the notes after them.", "values": {"magnetic_order": "ferrimagnetic", "kind_of_order_is_decided_in_this_method": false, "net_moment_μB_per_formula_unit": 0.85, "magnetisation_T": 0.043, "site_moments_μB": {"Y": 0.29, "Sc1": [0.22, -0.22], "Sc2": [0.27, -0.27], "Sc3": [0.56, -0.38]}, "spin_polarisation_at_fermi_level_percent": -1, "list_of_orders": [{"order": "spins opposed in all of the Sc2–Sc2 pairs at 3.07 Å, all of the Sc3–Y pairs at 3.46 Å and all of the Sc1–Y pairs at 5.53 Å", "energy_meV_per_magnetic_atom": -4.1}, {"order": "spins opposed in all of the Sc2–Sc2 pairs at 3.07 Å, half of the Sc3–Y pairs at 3.46 Å and all of the Sc1–Y pairs at 5.53 Å (0.3 μB on only 5/6 of the Sc)", "energy_meV_per_magnetic_atom": -4.0}, {"order": "the ground state's order (spins opposed in all of the Sc2–Sc2 pairs at 3.07 Å, half of the Sc3–Y pairs at 3.46 Å and half of the Sc1–Y pairs at 5.53 Å)", "energy_meV_per_magnetic_atom": -3.9}, {"order": "Sc opposed to Y (spins opposed in none of the Sc2–Sc2 pairs at 3.07 Å, all of the Sc3–Y pairs at 3.46 Å and all of the Sc1–Y pairs at 5.53 Å)", "energy_meV_per_magnetic_atom": -2.8}, {"order": "parallel spins", "energy_meV_per_magnetic_atom": 0}]}, "structure": {"cell": {"a": 3.319, "c": 24.154}, "sites": [["Y", "1a", 0, 0, 0], ["Sc", "2g", 0, 0, 0.2282], ["Sc", "2g", 0, 0, 0.4369], ["Sc", "2h", "1/3", "2/3", 0.1189], ["Zr", "2h", "1/3", "2/3", 0.3334]], "relaxed_in": "r²SCAN", "starting_structure": "a calculated one from the Alexandria database"}, "ground_state": {"method": "r²SCAN", "program": "dft", "energy_above_hull_meV_per_atom": 67}, "notes_on_the_results": {"notes": ["By their coarse meshes of k-points, the list's energies can be several meV off.", "The polarisation is averaged over about 0.1 eV, and is negative since it favours the minority spin.", "The magnetic order is undecided, since the lowest states are too close to rank with confidence. One of them has opposed spins and no net moment, and the values are for another. Spins are parallel out to 3.32 Å, and opposed in half of the Sc3–Y pairs at 3.45 Å and in half at 4.79 Å. That leaves out the Sc atoms with smaller moments.", "This is the lowest state found from 50 collinear starts. The list's distances and energies, per magnetic atom, are from rougher runs with fewer k-points, on the structure relaxed from parallel spins. With the two compared states relaxed and with the full k-points, this state lies 4.6 meV per magnetic atom below parallel spins. The order that is lowest in the list has no final run to set against this one, so the pattern of the opposed spins is in doubt. The list leaves out further states, from −2.6 up. The atoms that count as magnetic here are all of the Y and 1/3 of the Sc.", "In its magnetic order, a distortion shifts atoms by up to 0.02 Å, which is averaged out in the structure that is given."]}}